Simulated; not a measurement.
{"property": "core-level binding energies and their shifts (XPS)", "surface": "bare Pt(111)", "species": "What this step leaves on the surface.", "step": "Dissociative adsorption, on bare Pt(111): SiMe₃(NMe₂) dissociates at its bond to NMe₂", "equation": "SiMe₃(NMe₂) → SiMe₃* + NMe₂*", "notation": "A star marks what is bound to the surface. Me is methyl and NMe₂ is dimethylamido.", "molecules": ["SiMe₃(NMe₂), (dimethylamino)trimethylsilane (DMATMS)"], "structure_from": "r²SCAN+rVV10 in our DFT code relaxed it, after a search with a learned potential. In that functional the step's energy is -1.86 eV, where a negative one is downhill. That doesn't show that the step occurs, and the product may have lower forms.", "series": ["Core levels after a step on several surfaces: SiMe₃(NMe₂) dissociates at its bond to NMe₂, changing the surface", "Core levels after a step on bare Pt(111): SiMe₃L dissociates at its bond to L, changing the ligand L"], "slab": "The slab was cut from the bulk crystal, with 4 atomic layers. The lowest 2 are held at the bulk's places. Here its cell has 64 Pt, Si, 5 C, 15 H and N in all, on 1.07 nm², which makes 0.94 of the added species per nm².", "definition": "A binding energy is the energy that takes one electron out of that atom's core shell, with the other electrons relaxed and the nuclei held, as in the main line of an X-ray photoelectron spectrum (XPS). It counts from the Fermi level. For a shift from a gas, the clean face's work function is added. A shift is this line less the other, so that a positive one is a higher binding energy. Its initial-state part is the change in the depth of the shell's Kohn–Sham level without a hole, and its final-state part is the rest, which is negative where the hole is better screened. Satellites, multiplets and vibrations are left out.", "method": "Plane-wave PAW DFT in VASP 6.6.1, in r²SCAN, RPBE and PBEsol, all on that one structure, with a cutoff of 450 eV, real-space projectors, Gaussian smearing of 0.15 eV, a Γ-centred 3×3 mesh, and the Coulomb kernel cut off across the vacuum. The PAW files are Pt, Si_GW, C, H and N_GW. Each energy is the difference of two self-consistent total energies, with and without the hole (ΔSCF). The hole is spherical and has no spin, and the rest of the core is frozen. The runs have no spin. The electron goes to the Fermi level. Our own classical correction, for a charge and its mirror image with the calculated dipole, takes out the repulsion of the hole's periodic images. Charges are Bader's, from critic2, and count the hole's own. They're only a rough guide to a shift, since a hole makes its atom's basin swell, and the border between two atoms of one element moves easily. So a species' gain of Bader electrons overstates what the hole draws from the slab, most of all where its atom is bonded to the surface. A bond here is a distance within about 0.4 Å of the sum of two covalent radii. For H that is 0.3 Å, so a line's fragment may be named without an H that bridges to the surface.", "scale": "The calculation gives only differences, so each functional is made to match one measured line of each element, which no shift depends on: Si 2p3/2 at 107.1 eV in SiH4 gas (our estimate from the 107.3 eV that Ozaki et al., 2016 give for Si 2p, which we take for the doublet's centre); N 1s at 405.52 eV in NH3 gas (as given by Jana and Herbert, 2023); C 1s at 290.84 eV in CH4 gas (as given by Wang and Chong, 2025); Pt 4f7/2 at 71.07 eV from the Fermi level in platinum (as given by NIST Technical Note 1289).", "known_errors": "Our lab check was on faces of metals, clean and with atoms or small molecules. r²SCAN missed 19 measured shifts of the substrate's own top atoms by 0.07 eV on average, or 20% of their mean size (RPBE by 0.06 eV and PBEsol by 0.06 eV), and by 0.1 at most, and had the right sign in 15 of the 15 of 0.2 eV or more. It missed 34 binding energies by 0.20 eV on average, or 0.05% (RPBE by 0.26 eV and PBEsol by 0.27 eV), and by 0.7 at most. In a change of those from one species or surface to another it missed by 0.29 eV, or 23% of the changes' mean size. That met our own marks. It had no case like this one, with such a species on this sort of substrate, so these values' errors may be larger. On the molecules by which we chose the PAW files, r²SCAN's shifts differed on average from those of all-electron PySCF, whose whole core relaxes, by 0.18 eV for Si (7%; 6 molecules; 0.11 eV in the final-state part alone), 0.04 eV for N (1%; 8 molecules; 0.02 eV in the final-state part alone), 0.05 eV for C (1%; 10 molecules; 0.03 eV in the final-state part alone) and 0.03 eV for Pt (2%; 3 molecules; 0.05 eV in the final-state part alone). In tests on Al, Cu or Ru, a line moved by 0.02 eV on average and 0.07 at most with the holes twice as far apart, at the same coverage (6 holes, in PBEsol); by 0.01 eV on average and 0.02 at most with a finer k-mesh (6 holes, in PBEsol); by 0.04 eV on average and 0.14 at most with a cutoff of 600 eV and exact projectors (6 holes, in r²SCAN). At the top of a tall species the holes' distance moved one by 0.11 eV. No thicker slab of a metal was tested. No shift of a surface species from a free molecule was checked against measurements, and such a one also has the error of the face's vacuum level. The lines are for this coverage, and include the field of the species in the other cells. In three PBEsol tests outside metals, a quarter of the coverage moved a line by 0.14 to 0.37 eV, or 14 to 27% of the species' change to the vacuum level. A line also depends on its structure: bonds 0.02 Å shorter moved one molecule's Hf 4f by 0.22 eV.", "doubts_on_the_structure": ["The program warned of the electronic state or energy of the lowest product (unconfirmed nonmagnetic state)."], "substrate": {"about": "Its own lines are of a hole in a supercell of 64 atoms of the bulk crystal, at the slab's calculated lattice. The scales' crystals have lattices of their own, so even a pure metal's line can differ a little from the one that sets its scale.", "binding_energy_eV": {"Pt 4f7/2": {"r²SCAN": 71.06, "RPBE": 71.06, "PBEsol": 71.06}}, "clean_face's_work_function_eV": {"r²SCAN": 5.79, "RPBE": 5.53, "PBEsol": 5.84}, "work_function_with_the_species_in_r²SCAN_eV": 4.53}, "lines": [{"line": "Si 2p3/2", "atom": "Si1", "which_is": "Si in C3H9Si, bonded to 3 C, and to Pt of the surface", "atoms_like_it_with_itself": 1, "bond_lengths_ang": {"C": [1.88, 1.88, 1.88], "surface Pt": [2.34]}, "height_over_the_clean_face's_outermost_heavy_atom_ang": 2.6, "binding_energy_eV": {"r²SCAN": 99.18, "RPBE": 99.24, "PBEsol": 99.23}, "shifts": [{"from": "free SiMe3(NMe2)'s Si bonded to N and 3 C", "eV": {"r²SCAN": -0.89, "RPBE": -1.02, "PBEsol": -0.79}, "initial-state_part_in_r²SCAN_eV": 1.54, "final-state_part_in_r²SCAN_eV": -2.43}], "in_r²SCAN": {"bader_charge_without_and_with_the_hole_e": [2.63, 1.54], "species'_gain_of_bader_electrons_with_the_hole": 1.07, "correction_for_the_hole's_images_already_included_eV": -0.04}}, {"line": "N 1s", "atom": "N2", "which_is": "N in C2H6N, bonded to 2 C, and to 2 Pt of the surface", "atoms_like_it_with_itself": 1, "bond_lengths_ang": {"C": [1.47, 1.47], "surface Pt": [2.09, 2.13]}, "height_over_the_clean_face's_outermost_heavy_atom_ang": 1.7, "binding_energy_eV": {"r²SCAN": 398.49, "RPBE": 398.57, "PBEsol": 398.75}, "shifts": [{"from": "free SiMe3(NMe2)'s N bonded to 2 C and Si", "eV": {"r²SCAN": 0.55, "RPBE": 0.41, "PBEsol": 0.7}, "initial-state_part_in_r²SCAN_eV": 4.34, "final-state_part_in_r²SCAN_eV": -3.79}], "in_r²SCAN": {"bader_charge_without_and_with_the_hole_e": [-0.95, -1.07], "species'_gain_of_bader_electrons_with_the_hole": 0.81, "correction_for_the_hole's_images_already_included_eV": -0.01}}, {"line": "C 1s", "atom": "C3", "which_is": "C in C2H6N, bonded to 3 H and N", "atoms_like_it_with_itself": 2, "bond_lengths_ang": {"H": [1.09, 1.09, 1.1], "N": [1.47]}, "height_over_the_clean_face's_outermost_heavy_atom_ang": 2.6, "binding_energy_eV": {"r²SCAN": 284.77, "RPBE": 284.8, "PBEsol": 284.75}, "shifts": [{"from": "free SiMe3(NMe2)'s C bonded to 3 H and N", "eV": {"r²SCAN": -0.61, "RPBE": -0.76, "PBEsol": -0.56}, "initial-state_part_in_r²SCAN_eV": 1.98, "final-state_part_in_r²SCAN_eV": -2.59}], "in_r²SCAN": {"bader_charge_without_and_with_the_hole_e": [0.33, -0.77], "species'_gain_of_bader_electrons_with_the_hole": 0.57, "range_of_the_like_atoms'_initial-state_shifts_from_this_one_eV": [0.0, 0.06], "correction_for_the_hole's_images_already_included_eV": -0.03}}, {"line": "C 1s", "atom": "C4", "which_is": "C in C3H9Si, bonded to 3 H and Si", "atoms_like_it_with_itself": 3, "bond_lengths_ang": {"H": [1.09, 1.09, 1.1], "Si": [1.88]}, "height_over_the_clean_face's_outermost_heavy_atom_ang": 3.1, "binding_energy_eV": {"r²SCAN": 283.12, "RPBE": 283.2, "PBEsol": 283.13}, "shifts": [{"from": "free SiMe3(NMe2)'s C bonded to 3 H and Si", "eV": {"r²SCAN": -0.77, "RPBE": -0.92, "PBEsol": -0.78}, "initial-state_part_in_r²SCAN_eV": 1.27, "final-state_part_in_r²SCAN_eV": -2.04}], "in_r²SCAN": {"bader_charge_without_and_with_the_hole_e": [-0.75, -1.41], "species'_gain_of_bader_electrons_with_the_hole": 0.46, "correction_for_the_hole's_images_already_included_eV": -0.08}}, {"line": "Pt 4f7/2", "atom": "Pt5", "which_is": "surface Pt bonded to 9 Pt, and to Si of the species", "atoms_like_it_with_itself": 1, "bond_lengths_ang": {"Pt": "2.76 to 2.96", "species Si": [2.34]}, "height_over_the_clean_face's_outermost_heavy_atom_ang": 0.2, "binding_energy_eV": {"r²SCAN": 71.45, "RPBE": 71.38, "PBEsol": 71.33}, "shifts": [{"from": "the substrate's own line", "eV": {"r²SCAN": 0.39, "RPBE": 0.31, "PBEsol": 0.27}, "initial-state_part_in_r²SCAN_eV": -0.09, "final-state_part_in_r²SCAN_eV": 0.48}], "in_r²SCAN": {"bader_charge_without_and_with_the_hole_e": [-0.53, -0.41], "correction_for_the_hole's_images_already_included_eV": 0.0}}, {"line": "Pt 4f7/2", "atom": "Pt6", "which_is": "surface Pt bonded to 9 Pt, and to N of the species", "atoms_like_it_with_itself": 2, "bond_lengths_ang": {"Pt": "2.76 to 2.97", "species N": [2.13]}, "height_over_the_clean_face's_outermost_heavy_atom_ang": 0.2, "binding_energy_eV": {"r²SCAN": 71.34, "RPBE": 71.27, "PBEsol": 71.27}, "shifts": [{"from": "the substrate's own line", "eV": {"r²SCAN": 0.28, "RPBE": 0.21, "PBEsol": 0.21}, "initial-state_part_in_r²SCAN_eV": 0.1, "final-state_part_in_r²SCAN_eV": 0.18}], "in_r²SCAN": {"bader_charge_without_and_with_the_hole_e": [0.12, 0.15], "range_of_the_like_atoms'_initial-state_shifts_from_this_one_eV": [0.0, 0.06], "correction_for_the_hole's_images_already_included_eV": 0.0}}], "agreement_of_the_functionals": {"shifts_whose_sign_they_agree_on": 6, "shifts_whose_sign_they_disagree_on": 0, "their_mean_span": "0.18 eV, or 30% of the shifts' mean size"}, "clean_face's_top_atoms'_binding_energies_in_r²SCAN_eV": ["Pt bonded to 9 Pt, 0.0 Å deep: 70.72", "Pt bonded to 12 Pt, 2.3 Å deep: 71.01"], "structure": {"about": "In Å, with z along the outward normal. The atoms with lines are numbered, and the rest of the species and the slab's nearest atoms follow.", "cell_ang": [[11.102, 0.0, 0.0], [-5.551, 9.615, 0.0], [0.0, 0.0, 22.0]], "atoms": ["Si1 0.00 0.00 0.00", "N2 2.29 3.97 -0.81", "C3 3.33 3.47 0.09", "C4 -0.89 -1.55 0.58", "Pt5 0.18 0.27 -2.32", "Pt6 1.63 2.67 -2.37", "C -0.95 1.46 0.71", "H -2.01 1.38 0.44", "H -0.88 1.46 1.80", "H -0.59 2.41 0.33", "H -0.90 -1.55 1.68", "H -0.39 -2.46 0.25", "H -1.93 -1.58 0.23", "C 1.73 -0.08 0.73", "H 2.21 -1.03 0.46", "H 1.68 -0.02 1.82", "H 2.37 0.72 0.37", "C 1.29 4.63 0.04", "H 0.42 4.97 -0.54", "H 1.74 5.50 0.52", "H 0.94 3.93 0.80", "H 4.09 2.89 -0.45", "H 2.87 2.81 0.85", "H 3.82 4.31 0.59", "Pt 3.01 5.07 -2.44", "Pt 0.10 5.15 -2.65", "Pt 4.44 2.64 -2.64", "Pt -1.19 -2.12 -2.56", "Pt 1.54 1.16 -4.69", "Pt -2.58 0.29 -2.54", "Pt 1.58 -2.12 -2.54", "Pt 2.99 0.26 -2.53", "Pt -1.20 2.69 -2.56", "Pt 2.94 3.49 -4.83", "Pt 0.18 -1.27 -4.81", "Pt -1.19 1.09 -4.81", "Pt 0.18 3.50 -4.82", "Pt -3.97 -2.10 -2.57", "Pt 0.23 -4.52 -2.55"]}, "run_times": ["the ground state of a slab in VASP, in PBEsol and then RPBE and then r²SCAN (86 atoms): 2,155 s on 16 vCPUs (AMD EPYC).", "a core hole of a slab in VASP, in PBEsol and then RPBE and then r²SCAN, 6 runs (86 atoms): 1,352 to 2,476 s each on 16 vCPUs (AMD EPYC, Intel Xeon)."]}